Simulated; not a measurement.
{"title": "A matched pair for the selective deposition of Mo: MoO₂Cl₂, with aniline as the inhibitor, on Pt(111) and on HfO₂", "precursor": "MoO₂Cl₂ [dichlorodioxomolybdenum]", "inhibitor": "aniline", "co-reactant": "H₂ [hydrogen]", "series": ["Selective deposition: MoO₂Cl₂ [dichlorodioxomolybdenum], after aniline, on two surfaces. The first is each member in turn, and the second is amorphous HfO₂ with 6.7 OH per nm²", "Selective deposition: MoO₂Cl₂ [dichlorodioxomolybdenum], after each inhibitor, on two surfaces. The first is bare Pt(111), and the second is amorphous HfO₂ with 6.7 OH per nm²"], "method": "Plane-wave PAW DFT, on periodic slabs. Learned potentials quenched any glass and proposed the poses and paths, and r²SCAN+rVV10 refined the lowest, so it gives the structures, bond lengths and charges. The other functionals' energies are single points on those structures, with hybrids only where the slab has a gap. A lower pose or path may exist, and only a few sorts of first reaction were searched. On a layer those were up to three sorts at what is left of the surface, and one attack on the inhibitor.", "known_errors": "Such calculations failed our test of whether they predict a measured selectivity. A kinetic rule, which we fixed beforehand, turned their energies into a call of growth on one surface, on the other, or with no selectivity. It was right for 22 of 50 published cases (44%), where always saying “no selectivity” is right for 25. Of the 25 selective cases it got 6 and had 3 backwards, and it called 9 of the other 25 selective. Where all the functionals agreed it was right for 19 of 38. On 24 further cases it got 11, as does that same guess. This tests the slabs, the energies and that rule together, and says nothing of any one energy's accuracy. The simpler comparisons of rates that are given here weren't tested themselves, and neither they nor the methods' agreement should be read as a forecast of whether or where a film grows. Each surface is one small, ideal patch, which is taken to stay as it is. A rate is that of the most reactive site that was found, however scarce, so a face with few such sites can seem as reactive as one with many. Steps, grain boundaries, dirt, later reactions, the precursor's decomposition in the gas and the growth of nuclei are left out, so a ratio of first steps' rates isn't a film's selectivity. This method's transition states missed our check against measurements: r²SCAN+rVV10 put 18 of 19, mostly of small molecules on silicon and metals, lower against the gas than experiments do, and was off by 0.38 eV on average (76% of their mean size, or 3.7 decades in a rate at 250 °C), and rev-vdW-DF2 by 0.30 eV (59%). A second check judged r²SCAN+rVV10's mean errors by pass marks that we fixed beforehand. Its measurements are mostly of small molecules, and its desorptions mostly of weakly bound ones, near 200 K. The 55 free-energy barriers to desorption from metals were 22% off, mostly too high, which passes, but is no better than guessing one value for all (rev-vdW-DF2 was 30% off, mostly too low, and misses). Without Au and Ag r²SCAN+rVV10's error is 32%, which would miss. The 31 on bare oxides and graphite were 18% off, which passes (rev-vdW-DF2 was 29% off, and misses). The 20 prefactors of desorption were 1.5 decades off, mostly too high, which only just passes, but is no better than guessing one value for all. The 16 free-energy barriers to a first reaction on metals were 26% off, mostly too low, which misses (rev-vdW-DF2 was 26% off, mostly too low, and misses). The 14 free-energy barriers to a layer's decomposition on metals were 51% off, mostly too high, which misses, and is no better than guessing one value for all (rev-vdW-DF2 was 50% off, and misses). The worst was four times too high, in a perfect layer that left its fragments no free site, and 3 more layers gave no value. The 10 chances that a precursor reacts at a collision were 4.2 decades off, too high in 8, which misses, and is no better than guessing one value for all (rev-vdW-DF2 was 4.0 decades off, too high in 8, and misses). About half of those references are our estimates from the dose that saturates a face, whereas the calculation is for its best site. The 12 chances that H₂ or CH₄ reacts at a collision with a metal were 1.6 decades off, too high in 12, which passes (rev-vdW-DF2 was 1.0 decades off, too high in 10, and passes). The 43 full layers' densities were 27% off, which misses. On metals the outcome was right for 42 of 43 molecules that react on heating, and 18 of 27 that leave whole, which misses. Another 5 of its slowest cases hadn't ended. No rate was checked for a precursor of Mo, Ru or Hf, on a native oxide, or for any precursor on a layer.", "definitions": "Energies are electronic ones, in eV, with no zero-point term. A binding energy, a top and a reaction energy count from the surface and the molecule apart, and are negative where they lie lower. A reaction's top is its highest saddle, or what stands in for one, and its products may lie higher still. Its barrier is that top above the whole molecule's bound state, as it's given. No barrier was searched between that state and the gas or a path's start, so the desorption barrier is taken as the binding's size. A reaction's values are those of the site where its path was followed, and its product may lie lower at another. A table of the fastest reaction's rates takes each method's own fastest at each temperature. But on a layer each reaction's way in from the gas was followed too, and gives the top where it's the harder step. A layer's loss counts from the intact layer, with any co-reactant apart. It's that of one of the better-held molecules, so a weaker one may go sooner, and the last ones later. A method that has no value for it is given r²SCAN+rVV10's in the fates. Those and the uptakes are a freshly dosed layer's, before any co-reactant. A star marks what is bound to the surface, and ·H a molecule or ligand that has taken up a hydrogen.", "rates": {"about": "Rates are by transition-state theory, from each named method's energies on r²SCAN+rVV10's structures, with a value for each temperature. The spread is the range of the methods' logarithms. rev-vdW-DF2 and optB88-vdW are close kin, so their agreement shows little. Gases are ideal, with their translation, rigid rotation, symmetry number and spin. Calculated vibrations are r²SCAN+rVV10's harmonic ones, of the whole molecule and of the surface's light atoms that it engages. A small imaginary one counts as real, and any under 50 cm⁻¹ is raised to that. Vibrations from the clean face are r²SCAN+rVV10's harmonic ones for the same sort of state without the inhibitor, so they leave out any entropy that crowding takes. Estimated vibrations come from a rule of ours, which turns a gas's rigid motions into soft vibrations and is fitted to calculated ones, so their prefactors are only typical ones. On 919 calculated states, most of them outside that fit, it misses the free energy's thermal part by 12% on average (about 13-fold in a rate at 280 °C), and by far more with bulky ligands, so it's shifted to match a like calculated state where there is one. Every site is taken to cover 0.2 nm², to match the calculated one, to ignore its neighbours and to trap each molecule that strikes it while it's empty. Desorption follows from that by detailed balance. “At once” marks a constant over kT/h, about 10¹³ s⁻¹, where this theory fails and no spread is given. A reaction's rate is how fast an unreacted site is converted for good, if that were its only reaction. A product can fall back until its by-product leaves, or until a further step uses it up, which is assumed to take a second. Only the time that a site spends unreacted is counted, so a rate can exceed that step's. A reaction with no barrier, whose product lies below the bound molecule, is taken straight from the gas, with no wait as that molecule, so its rate is an upper limit. A layer's group that leaves as a molecule counts as lost only once it's in the gas. An H atom that splits off an arriving molecule on a metal is assumed not to return. The rate includes the wait for a molecule, so it can't exceed the collisions, and methods that all reach that limit may still differ on the barrier. Tunnelling, other conformers and a weakly bound molecule's free gliding are left out, so the spread isn't the whole error. These are single steps on an ideal face, and not rates of growth.", "celsius": [250, 400, 550], "pressures_Pa": {"precursor": 10, "inhibitor": 100, "co-reactant": 100}}, "surfaces": {"Pt(111)": {"is": "bare Pt(111)", "work_function_eV": {"r²SCAN+rVV10": 5.82}}, "HfO₂": {"is": "amorphous HfO₂ with 6.7 OH per nm²", "note": "This is one patch of 1.2 nm² of one glass, whose sites differ from each other and from other patches'.", "slab's_band_edges_from_the_vacuum_eV": {"r²SCAN+rVV10": {"highest_filled": -5.69, "lowest_empty": -1.4}, "HSE06-D3(BJ)": {"highest_filled": -6.39, "lowest_empty": -1.07}}}}, "precursor_on_the_clean_surfaces": {"Pt(111)": {"cell": "1.07 nm², 64 atoms before the gas, 3×3 k-points and 570 eV", "doubts": ["Some of these results are doubtful; see the notes after them."], "whole_molecule": {"held_by": "3 bonds between its Mo and the face's Pt, 2 bonds between its Cl and the face's Pt and 1 bond between its O and the face's Pt", "shortest_distances_Å": {"its Mo to the face's Pt": 2.48, "its Cl to the face's Pt": 2.33, "its O to the face's Pt": 2.1}, "its_most_stretched_bond": "Mo–Cl, by 22%", "bader_charge_of_the_bound_molecule_e": -0.21, "binding_energy_eV": {"r²SCAN+rVV10": -1.71, "rev-vdW-DF2": -1.19, "optB88-vdW": -1.2, "spread": "0.52 eV (30%)"}, "vibrations": "calculated", "desorption": {"log10_prefactor_per_second_at_400_C": 17.3, "log10_rate_constant_per_second": {"r²SCAN+rVV10": [2.1, 5.5, 7.7], "rev-vdW-DF2": [7.1, 9.4, 10.8], "optB88-vdW": [7.0, 9.3, 10.8], "spread": [5.0, 3.9, 3.1]}}}, "fastest_reaction_by_r²SCAN+rVV10_at_400_C": {"equation": "MoO₂Cl₂ → MoO₂Cl* + Cl*", "doubts": ["Some of these results are doubtful; see the notes after them."], "sort": "scission of its Mo–Cl bond", "lengths_at_its_top_Å": {"Mo–Cl, parting": 3.73}, "bader_charge_of_the_gas's_atoms_at_its_end_e": -0.18, "barrier_eV": {"r²SCAN+rVV10": 0.12, "rev-vdW-DF2": 0.1, "optB88-vdW": 0.1, "spread": "0.02 eV (17%)"}, "reaction_energy_eV": {"r²SCAN+rVV10": -1.91, "rev-vdW-DF2": -1.33}, "vibrations": "calculated", "log10_prefactor_per_second_at_400_C": 13.2, "notes_on_the_results": {"doubts": ["By r²SCAN+rVV10 at 400 °C its product mostly falls back, so its rate rests on the assumed further step, and would be higher if that is quicker, as when its parts move apart on the metal or one of them desorbs.", "Another proposed path, which might be lower, came to nothing in DFT.", "One of its bonds parts where no saddle was located, so its saddle is that of another stage."]}}, "log10_rate_of_the_fastest_reaction_per_site_per_second": {"r²SCAN+rVV10": [2.3, 0.5], "rev-vdW-DF2": [-1.1, -3.8, -5.4], "optB88-vdW": [-1.4, -4.0, -5.6]}, "notes_on_the_results": {"doubts": ["The bound molecule has a bond far longer than in the gas (Mo–Cl, by 22%), so it's only loosely called whole.", "The program warned of the electronic state or energy of the bound molecule (unconfirmed nonmagnetic state)."]}}, "HfO₂": {"doubts": ["Some of these results are doubtful; see the notes after them."], "whole_molecule": {"held_by": "2 bonds between its Mo and the face's O, 1 bond between its O and the face's Hf, 1 hydrogen bond between its Cl and the face's H and 1 hydrogen bond between its O and the face's H", "shortest_distances_Å": {"its Mo to the face's O": 2.07, "its O to the face's Hf": 2.21, "its Cl to the face's H": 2.14}, "its_most_stretched_bond": "Mo–Cl, by 9%", "bader_charge_of_the_bound_molecule_e": -0.22, "binding_energy_eV": {"r²SCAN+rVV10": -1.92, "rev-vdW-DF2": -1.5, "optB88-vdW": -1.7, "HSE06-D3(BJ)": -1.88, "ωB97M-V": -1.86, "spread": "0.42 eV (22%)"}, "vibrations": "calculated", "desorption": {"log10_prefactor_per_second_at_400_C": 18.1, "log10_rate_constant_per_second": {"r²SCAN+rVV10": [0.8, 4.7, 7.1], "rev-vdW-DF2": [4.8, 7.8, 9.7], "optB88-vdW": [3.0, 6.4, 8.5], "HSE06-D3(BJ)": [5.0, 7.4], "ωB97M-V": [1.4, 5.1, 7.5]}}}, "fastest_reaction_by_r²SCAN+rVV10_at_400_C": {"equation": "O–H* + MoO₂Cl₂ → O–MoO₂Cl* + HCl", "doubts": ["Some of these results are doubtful; see the notes after them."], "sort": "exchange of its Cl with the face's O–H", "lengths_at_its_top_Å": {"O–H, parting": 1.37, "H–Cl, forming": 1.44, "Mo–O, forming": 1.89}, "barrier_eV": {"r²SCAN+rVV10": 0.59, "rev-vdW-DF2": 0.48, "optB88-vdW": 0.54, "HSE06-D3(BJ)": 0.46, "ωB97M-V": 0.71, "spread": "0.25 eV (42%)"}, "reaction_energy_with_the_by_product_in_the_gas_eV": {"r²SCAN+rVV10": -1.02, "rev-vdW-DF2": -0.77, "optB88-vdW": -0.89, "HSE06-D3(BJ)": -1.1, "ωB97M-V": -1.01, "spread": "0.33 eV (32%)"}, "the_same_with_the_product_settled_to_a_lower_form_which_the_rates_do_not_use_eV": {"r²SCAN+rVV10": -1.22, "rev-vdW-DF2": -0.93, "optB88-vdW": -1.05, "HSE06-D3(BJ)": -1.31, "ωB97M-V": -1.21, "spread": "0.38 eV (31%)"}, "desorption_barrier_of_the_by_product_eV": {"r²SCAN+rVV10": 0.36, "rev-vdW-DF2": 0.33, "optB88-vdW": 0.36, "HSE06-D3(BJ)": 0.38, "ωB97M-V": 0.28, "spread": "0.10 eV (28%)"}, "vibrations": "calculated", "log10_prefactor_per_second_at_400_C": 12.4, "notes_on_the_results": {"doubts": ["An approximate top stands in for its transition state, so its rate is rough.", "Its top is a saddle that a separate search of ours found, and wasn't converged again here."]}}, "log10_rate_of_the_fastest_reaction_per_site_per_second": {"r²SCAN+rVV10": [4.2, 4.2, 4.1], "rev-vdW-DF2": [4.2, 4.2, 4.0], "optB88-vdW": [4.2, 4.2, 4.1], "HSE06-D3(BJ)": [4.2, 4.2, 4.1], "ωB97M-V": [4.2, 4.2, 4.1], "spread": [0.0, 0.0, 0.1]}, "other_reactions": [{"equation": "MoO₂Cl₂ → MoO₂Cl* + Cl*", "doubts": ["Some of these results are doubtful; see the notes after them."], "r²SCAN+rVV10": {"reaction_energy_eV": -1.87}, "notes_on_the_results": {"doubts": ["At 400 °C its product mostly falls back.", "One of its bonds parts where no saddle was located, so its saddle is that of another stage.", "Its saddle is very loose, or another motion's."]}}, {"equation": "O–H* + MoO₂Cl₂ → O–MoOCl₂(OH)*", "doubts": ["Some of these results are doubtful; see the notes after them."], "r²SCAN+rVV10": {"reaction_energy_eV": -1.96}, "notes_on_the_results": {"doubts": ["At 400 °C its product mostly falls back.", "Its reaction energy is that of a lower form of the product, to which no way was calculated."]}}], "notes_on_the_results": {"doubts": ["D3's coefficients for Mo switch near these structures, by a step of about 0.09 eV for each such atom, so HSE06-D3(BJ)'s values are less sure."]}}}, "inhibitor_on_the_clean_surfaces": {"Pt(111)": {"cell": "1.07 nm², 64 atoms before the gas, 3×3 k-points and 570 eV", "doubts": ["Some of these results are doubtful; see the notes after them."], "whole_molecule": {"held_by": "6 bonds between its C and the face's Pt", "shortest_distances_Å": {"its C to the face's Pt": 2.14}, "its_most_stretched_bond": "C–C, by 7%", "bader_charge_of_the_bound_molecule_e": 0.3, "binding_energy_eV": {"r²SCAN+rVV10": -2.67, "rev-vdW-DF2": -2.17, "optB88-vdW": -2.0, "spread": "0.67 eV (25%)"}, "vibrations": "calculated", "desorption": {"log10_prefactor_per_second_at_400_C": 19.4, "log10_rate_constant_per_second": {"r²SCAN+rVV10": [-5.6, 0.0, 3.5], "rev-vdW-DF2": [-0.7, 3.8, 6.6], "optB88-vdW": [0.9, 5.1, 7.7], "spread": [6.5, 5.1, 4.2]}}}, "fastest_reaction_by_r²SCAN+rVV10_at_400_C": {"equation": "aniline → NHPh* + H*, by N–H scission", "doubts": ["Some of these results are doubtful; see the notes after them."], "sort": "scission of its N–H bond", "lengths_at_its_top_Å": {"N–H, parting": 1.55}, "bader_charge_of_the_gas's_atoms_at_its_end_e": -0.05, "barrier_eV": {"r²SCAN+rVV10": 1.08, "rev-vdW-DF2": 1.06, "optB88-vdW": 1.14, "spread": "0.08 eV (7%)"}, "top_eV": {"r²SCAN+rVV10": -1.59, "rev-vdW-DF2": -1.11, "optB88-vdW": -0.86, "spread": "0.73 eV (46%)"}, "reaction_energy_eV": {"r²SCAN+rVV10": -2.05, "rev-vdW-DF2": -1.47, "optB88-vdW": -1.27, "spread": "0.78 eV (38%)"}, "vibrations": "calculated", "log10_prefactor_per_second_at_400_C": 12.6, "notes_on_the_results": {"doubts": ["By r²SCAN+rVV10 at 400 °C its H could return within a second, so its rate holds only if that H is carried off."]}}, "log10_rate_of_the_fastest_reaction_per_site_per_second": {"r²SCAN+rVV10": [4.0, 5.2, 5.3], "rev-vdW-DF2": [4.1, 5.2, 5.2], "optB88-vdW": [3.4, 5.0, 4.3], "spread": [0.7, 0.2, 1.0]}, "other_reactions": [{"equation": "aniline → C₆H₆N* + H*, by C–H scission", "doubts": ["Some of these results are doubtful; see the notes after them."], "r²SCAN+rVV10": {"reaction_energy_eV": -1.84}, "notes_on_the_results": {"doubts": ["Its reaction energy is that of a lower form of the product, to which no way was calculated."]}}], "notes_on_the_results": {"doubts": ["The program warned of the electronic state or energy of the bound molecule (unconfirmed nonmagnetic state)."]}}, "HfO₂": {"whole_molecule": {"held_by": "1 bond between its N and the face's Hf and 1 hydrogen bond between its H and the face's O", "shortest_distances_Å": {"its N to the face's Hf": 2.45, "its H to the face's O": 1.93}, "bader_charge_of_the_bound_molecule_e": 0.05, "binding_energy_eV": {"r²SCAN+rVV10": -1.4, "rev-vdW-DF2": -1.18, "optB88-vdW": -1.42, "HSE06-D3(BJ)": -1.54, "ωB97M-V": -1.5, "spread": "0.36 eV (26%)"}, "vibrations": "calculated", "desorption": {"log10_prefactor_per_second_at_400_C": 18.1, "log10_rate_constant_per_second": {"r²SCAN+rVV10": [6.0, 8.7, 10.4], "rev-vdW-DF2": [8.1, 10.3, 11.7], "optB88-vdW": [5.8, 8.6, 10.3], "HSE06-D3(BJ)": [4.7, 7.7, 9.6], "ωB97M-V": [5.1, 8.0, 9.8], "spread": [3.4, 2.6, 2.1]}}}, "fastest_reaction_by_r²SCAN+rVV10_at_400_C": {"equation": "OH* + aniline → NHPh* + H₂O", "sort": "condensation of its N–H with the face's O–H group", "lengths_at_its_top_Å": {"N–H, parting": 1.44, "H–O, forming": 1.11, "Hf–N, forming": 2.28}, "barrier_eV": {"r²SCAN+rVV10": 1.07, "rev-vdW-DF2": 1.0, "optB88-vdW": 1.08, "HSE06-D3(BJ)": 1.08, "ωB97M-V": 1.2, "spread": "0.20 eV (19%)"}, "top_eV": {"r²SCAN+rVV10": -0.33, "rev-vdW-DF2": -0.18, "optB88-vdW": -0.34, "HSE06-D3(BJ)": -0.45, "ωB97M-V": -0.29, "spread": "0.27 eV (82%)"}, "reaction_energy_with_the_by_product_in_the_gas_eV": {"r²SCAN+rVV10": 0.28, "rev-vdW-DF2": 0.39, "optB88-vdW": 0.29, "HSE06-D3(BJ)": 0.1, "ωB97M-V": 0.25, "spread": "0.29 eV (104%)"}, "desorption_barrier_of_the_by_product_eV": {"r²SCAN+rVV10": 0.63, "rev-vdW-DF2": 0.58, "optB88-vdW": 0.65, "HSE06-D3(BJ)": 0.58, "ωB97M-V": 0.6, "spread": "0.07 eV (11%)"}, "vibrations": "calculated", "log10_prefactor_per_second_at_400_C": 13.3}, "log10_rate_of_the_fastest_reaction_per_site_per_second": {"r²SCAN+rVV10": [2.0], "rev-vdW-DF2": [0.3, 1.0, 1.2], "optB88-vdW": [1.1, 1.8, 2.0], "HSE06-D3(BJ)": [2.4, 3.2, 2.9], "ωB97M-V": [1.2, 2.0]}, "other_reactions": [{"equation": "aniline → aniline*, which only swaps a proton with the face", "doubts": ["Some of these results are doubtful; see the notes after them."], "r²SCAN+rVV10": {"reaction_energy_eV": -1.37}, "notes_on_the_results": {"doubts": ["At 400 °C its product mostly falls back.", "Its saddle is very loose, or another motion's.", "Bonds other than its own changed too, and the energies include that.", "Its product is the whole molecule again, so its energy is no scission's, and its rate is only that of the swap."]}}]}}, "inhibitor_layers": {"Pt(111)": {"form": "a layer of whole aniline molecules (aniline → aniline*)", "molecules_in_the_cell": 3, "molecules_per_nm2": 1.8, "height_Å": 2.9, "bonds_to_the_face": {"C–Pt": {"for_each_molecule": 5.7, "mean_Å": 2.18}}, "share_of_the_face_hidden_from_above": 0.71, "widest_opening_from_above_Å": 2.5, "widest_opening_with_one_missing_Å": 7.7, "energy_of_adding_the_first_eV": {"r²SCAN+rVV10": -2.89, "rev-vdW-DF2": -2.37, "optB88-vdW": -2.19, "spread": "0.70 eV (24%)"}}, "HfO₂": {"form": "a layer of C₆H₆N from aniline, held by N–Hf bonds, in place of some of the face's OH (aniline + OH* → C₆H₆N* + H₂O)", "molecules_in_the_cell": 5, "molecules_per_nm2": 4.2, "height_Å": 4.2, "bonds_to_the_face": {"N–Hf": {"for_each_molecule": 1.6, "mean_Å": 2.26}}, "share_of_the_face_hidden_from_above": 0.95, "widest_opening_from_above_Å": 1.2, "widest_opening_with_one_missing_Å": 2.3, "face's_protons_left_in_the_cell": {"O–H": 3}, "energy_of_adding_the_first_eV": {"r²SCAN+rVV10": 0.23, "rev-vdW-DF2": 0.34, "optB88-vdW": 0.24, "HSE06-D3(BJ)": 0.04, "ωB97M-V": 0.19, "spread": "0.30 eV (130%)"}, "loss_by_heat": {"equation": "C₆H₆N* + H* → aniline", "doubts": ["Some of these results are doubtful; see the notes after them."], "top_eV": {"r²SCAN+rVV10": 0.67, "rev-vdW-DF2": 0.63, "optB88-vdW": 0.62, "HSE06-D3(BJ)": 0.66, "ωB97M-V": 0.67, "spread": "0.05 eV (7%)"}, "reaction_energy_with_the_by_product_in_the_gas_eV": {"r²SCAN+rVV10": 1.11, "rev-vdW-DF2": 0.84, "optB88-vdW": 1.06, "HSE06-D3(BJ)": 1.26, "ωB97M-V": 1.13, "spread": "0.42 eV (38%)"}, "vibrations": "calculated and estimated", "log10_rate_per_molecule_per_second": {"r²SCAN+rVV10": [4.8, 7.6, 9.0], "rev-vdW-DF2": [6.7, 8.4, 9.4], "optB88-vdW": [4.2, 7.2, 9.0], "HSE06-D3(BJ)": [3.6, 6.8, 8.6], "ωB97M-V": [3.7, 6.9, 8.7], "spread": [3.1, 1.6, 0.8]}, "notes_on_the_results": {"doubts": ["A stretch of its way has no located saddle, and a higher one may lie there.", "Its top has no imaginary vibration among the atoms that were moved, so it's very flat, or needs more of the face to move.", "The layer is crowded, in that its weakest molecule gains 0.5 eV less than a lone one in r²SCAN+rVV10. Any one molecule's loss can relieve that, so a fast loss may only thin the layer."]}}, "loss_by_H₂": {"equation": "C₆H₆N* + H₂ → aniline + H*", "doubts": ["Some of these results are doubtful; see the notes after them."], "top_eV": {"r²SCAN+rVV10": 0.98, "rev-vdW-DF2": 1.0, "optB88-vdW": 1.02, "HSE06-D3(BJ)": 0.96, "ωB97M-V": 1.02, "spread": "0.06 eV (6%)"}, "reaction_energy_with_the_by_product_in_the_gas_eV": {"r²SCAN+rVV10": 1.56, "rev-vdW-DF2": 1.39, "optB88-vdW": 1.67, "HSE06-D3(BJ)": 1.59, "ωB97M-V": 1.56, "spread": "0.28 eV (18%)"}, "vibrations": "calculated", "log10_rate_per_molecule_per_second": {"r²SCAN+rVV10": [-6.9, -4.4, -3.0], "rev-vdW-DF2": [-6.7, -4.5, -3.0], "optB88-vdW": [-7.7, -4.7, -3.2], "HSE06-D3(BJ)": [-6.9, -4.2, -2.8], "ωB97M-V": [-7.1, -4.7, -3.2], "spread": [1.0, 0.5, 0.4]}, "notes_on_the_results": {"doubts": ["A path with a saddle 0.15 eV lower was passed over, for its poorer product or its other stages.", "The layer is crowded, in that its weakest molecule gains 0.5 eV less than a lone one in r²SCAN+rVV10. Any one molecule's loss can relieve that, so a fast loss may only thin the layer."]}}, "notes_on_the_results": {"doubts": ["At 200 °C, with the inhibitor at 100 Pa and what it gives off at 0.1 Pa, this layer's free energy is about 1.2 eV a cell above that of the clean face, by r²SCAN+rVV10 and a lone molecule's thermal terms. So it would fill only with more of the inhibitor, or less of that gas."]}}}, "precursor_on_a_full_layer": {"Pt(111)": {"note": "These take the layer as given, though r²SCAN+rVV10 doesn't show it to stay at 250 or 400 or 550 °C.", "cell": "1.67 nm², with 142 atoms in the slab and its layer, 2×2 k-points and a cutoff of 570 eV", "not_searched": ["No further reaction was searched, since in the learned potential the precursor reacts freely with the face itself."], "whole_molecule": {"held_by": "bonding of its Mo to the face's Pt, bonding of its Cl to the face's Pt, bonding of its O to the face's Pt and hydrogen bonding of its O to an inhibitor's H", "shortest_distances_Å": {"its O to the face's Pt": 2.31, "its Cl to the face's Pt": 2.41, "its Mo to the face's Pt": 2.52}, "height_of_its_Mo_above_the_undisturbed_layer's_highest_heavy_atom_Å": -0.4, "bader_charge_of_the_bound_molecule_e": -0.66, "binding_energy_eV": {"r²SCAN+rVV10": -1.49, "rev-vdW-DF2": -1.1, "optB88-vdW": -1.27, "spread": "0.39 eV (26%)"}, "vibrations": "estimated", "desorption": {"log10_prefactor_per_second_at_400_C": 17.4, "log10_rate_constant_per_second": {"r²SCAN+rVV10": [3.7, 6.8, 8.7], "rev-vdW-DF2": [7.4, 9.7, 11.1], "optB88-vdW": [5.8, 8.4, 10.0], "spread": [3.7, 2.9, 2.4]}}}, "fastest_reaction_by_r²SCAN+rVV10_at_400_C": {"equation": "MoO₂Cl₂ → MoO₂Cl* + Cl*", "doubts": ["Some of these results are doubtful; see the notes after them."], "sort": "scission of its Mo–Cl bond", "lengths_at_its_top_Å": {"Mo–Cl, parting": 3.26}, "barrier_eV": "Its top lies below the bound state that is given.", "top_eV": {"r²SCAN+rVV10": -1.63, "rev-vdW-DF2": -1.22, "optB88-vdW": -1.36, "spread": "0.41 eV (25%)"}, "vibrations": "from the clean face and estimated", "notes_on_the_results": {"doubts": ["By r²SCAN+rVV10 at 400 °C its product mostly falls back, so its rate rests on the assumed further step, and would be higher if that is quicker.", "Its saddle wasn't followed down to the reactants and the products."]}}, "log10_rate_of_the_fastest_reaction_per_site_per_second": {"r²SCAN+rVV10": [3.7, 0.5], "rev-vdW-DF2": [0.6, -2.4, -4.3], "optB88-vdW": [2.0, -1.4, -3.5]}}, "HfO₂": {"note": "These take the layer as given, though r²SCAN+rVV10 doesn't show it to stay at 250 or 400 or 550 °C.", "doubts": ["Some of these results are doubtful; see the notes after them."], "not_searched": ["The clean face's reaction O–H* + MoO₂Cl₂ → O–MoOCl₂(OH)* wasn't searched here."], "whole_molecule": {"held_by": "hydrogen bonding of its O to an inhibitor's H", "shortest_distances_Å": {"its O to an inhibitor's H": 2.2}, "height_of_its_Mo_above_the_undisturbed_layer's_highest_heavy_atom_Å": -0.7, "bader_charge_of_the_bound_molecule_e": -0.09, "binding_energy_eV": {"r²SCAN+rVV10": -0.51, "rev-vdW-DF2": -0.35, "optB88-vdW": -0.58, "HSE06-D3(BJ)": -0.58, "spread": "0.23 eV (45%)"}, "vibrations": "estimated", "desorption": {"log10_rate_constant_per_second": {"r²SCAN+rVV10": [12.8, "at once", "at once"], "rev-vdW-DF2": ["at once", "at once", "at once"], "optB88-vdW": [12.2, "at once", "at once"], "HSE06-D3(BJ)": [12.2, "at once", "at once"]}}}, "fastest_reaction_by_r²SCAN+rVV10_at_400_C": {"doubts": ["Some of these results are doubtful; see the notes after them."], "sort": "exchange of its Cl with the face's O–H", "lengths_at_its_top_Å": {"O–H, parting": 1.41, "H–Cl, forming": 1.42, "Mo–O, forming": 1.82}, "barrier_eV": {"r²SCAN+rVV10": 0.57, "rev-vdW-DF2": 0.69, "optB88-vdW": 0.66, "HSE06-D3(BJ)": 0.83, "spread": "0.26 eV (46%)"}, "top_eV": {"r²SCAN+rVV10": 0.05, "rev-vdW-DF2": 0.34, "optB88-vdW": 0.08, "HSE06-D3(BJ)": 0.24, "spread": "0.29 eV"}, "reaction_energy_with_the_by_product_in_the_gas_eV": {"r²SCAN+rVV10": 0.06, "rev-vdW-DF2": 0.25, "optB88-vdW": 0.05, "HSE06-D3(BJ)": 0.14, "spread": "0.20 eV"}, "vibrations": "calculated and from the clean face and estimated", "log10_prefactor_per_second_at_400_C": 10.7, "notes_on_the_results": {"doubts": ["Its saddle wasn't followed down to the reactants and the products.", "In the learned potential its products didn't keep the equation's bonds while they lay together on the surface, so only their energy apart is given.", "Other bonds changed too, or an inhibitor was pushed up, and the energies include that."]}}, "log10_rate_of_the_fastest_reaction_per_site_per_second": {"r²SCAN+rVV10": [-2.1, -2.1, -2.0], "rev-vdW-DF2": [-4.9, -4.2, -3.8], "optB88-vdW": [-2.4, -2.3, -2.2], "HSE06-D3(BJ)": [-4.0, -3.5, -3.2], "spread": [2.8, 2.1, 1.8]}, "other_reactions": [{"doubts": ["Some of these results are doubtful; see the notes after them."], "notes_on_the_results": {"doubts": ["At 400 °C its product mostly falls back.", "Its saddle wasn't followed down to the reactants and the products."]}}, {"doubts": ["Some of these results are doubtful; see the notes after them."], "r²SCAN+rVV10": {"top_eV": 0.21, "reaction_energy_with_the_by_product_in_the_gas_eV": -0.16}, "notes_on_the_results": {"doubts": ["Its saddle wasn't followed down to the reactants and the products.", "Its saddle is so flat that the precursor's and the reacting atoms' vibrations show no unstable mode, so it may be only a shoulder.", "Other bonds changed too, or an inhibitor was pushed up, and the energies include that."]}}], "notes_on_the_results": {"doubts": ["D3's coefficients for Mo switch near these structures, by a step of about 0.15 eV for each such atom, so HSE06-D3(BJ)'s values are less sure."]}}}, "precursor_on_a_layer_with_one_molecule_missing": {"Pt(111)": {"note": "These take the layer as given, though r²SCAN+rVV10 doesn't show it to stay at 250 or 400 or 550 °C.", "cell": "1.67 nm², with 128 atoms in the slab and its layer, 2×2 k-points and a cutoff of 570 eV", "not_searched": ["No further reaction was searched, since in the learned potential the precursor reacts freely with the face itself."], "whole_molecule": {"held_by": "bonding of its Mo to the face's Pt, bonding of its Cl to the face's Pt, bonding of its O to the face's Pt and hydrogen bonding of its O to an inhibitor's H", "shortest_distances_Å": {"its O to the face's Pt": 2.19, "its Cl to the face's Pt": 2.37, "its Mo to the face's Pt": 2.5}, "height_of_its_Mo_above_the_undisturbed_layer's_highest_heavy_atom_Å": -0.4, "bader_charge_of_the_bound_molecule_e": -0.52, "binding_energy_eV": {"r²SCAN+rVV10": -2.08, "rev-vdW-DF2": -1.63, "optB88-vdW": -1.75, "spread": "0.45 eV (22%)"}, "vibrations": "estimated", "desorption": {"log10_prefactor_per_second_at_400_C": 17.4, "log10_rate_constant_per_second": {"r²SCAN+rVV10": [2.4, 5.1], "rev-vdW-DF2": [2.4, 5.7, 7.8], "optB88-vdW": [4.9, 7.1]}}}, "fastest_reaction_by_r²SCAN+rVV10_at_400_C": {"equation": "MoO₂Cl₂ → its products* (Mo–Cl parted)", "doubts": ["Some of these results are doubtful; see the notes after them."], "sort": "the reaction of a pose as DFT relaxed it", "reaction_energy_eV": {"r²SCAN+rVV10": -2.25, "rev-vdW-DF2": -1.82, "optB88-vdW": -1.98, "spread": "0.43 eV (19%)"}, "vibrations": "estimated", "notes_on_the_results": {"doubts": ["No barrier was found on the path to its product. By r²SCAN+rVV10 at 400 °C its product mostly falls back, so its rate rests on the assumed further step, and would be higher if that is quicker.", "That nothing hinders its way from the gas is the learned potential's finding alone."]}}, "log10_rate_of_the_fastest_reaction_per_site_per_second": {"r²SCAN+rVV10": [4.2, 3.1, 0.4], "rev-vdW-DF2": [3.5, 0.4, -2.0], "optB88-vdW": [4.2, 1.4, -1.1], "spread": [0.7, 2.7, 2.4]}, "other_reactions": [{"equation": "MoO₂Cl₂ → MoO₂Cl* + Cl*", "r²SCAN+rVV10": {"reaction_energy_eV": -2.29}, "notes_on_the_results": {"doubts": ["At 400 °C its product mostly falls back."]}}]}, "HfO₂": {"note": "These take the layer as given, though r²SCAN+rVV10 doesn't show it to stay at 250 or 400 or 550 °C.", "doubts": ["Some of these results are doubtful; see the notes after them."], "not_searched": ["The clean face's reaction O–H* + MoO₂Cl₂ → O–MoOCl₂(OH)* wasn't searched here.", "The products of scission of its Mo–Cl bond were only the bound precursor, with a bridging ligand."], "whole_molecule": {"held_by": "bonding of its Mo to the face's O, bonding of its O to the face's Hf and bonding of its Cl to the face's Hf", "shortest_distances_Å": {"its Mo to the face's O": 2.04, "its O to the face's Hf": 2.38}, "height_of_its_Mo_above_the_undisturbed_layer's_highest_heavy_atom_Å": -4.0, "bader_charge_of_the_bound_molecule_e": -0.22, "binding_energy_eV": {"r²SCAN+rVV10": -1.29, "rev-vdW-DF2": -0.87, "optB88-vdW": -1.14, "HSE06-D3(BJ)": -1.29, "spread": "0.42 eV (33%)"}, "vibrations": "estimated", "desorption": {"log10_prefactor_per_second_at_400_C": 18.3, "log10_rate_constant_per_second": {"r²SCAN+rVV10": [6.0, 8.7, 10.5], "rev-vdW-DF2": [10.0, 11.9, 13.0], "optB88-vdW": [7.4, 9.8, 11.4], "HSE06-D3(BJ)": [6.0, 8.8, 10.5], "spread": [4.0, 3.2, 2.5]}}}, "fastest_reaction_by_r²SCAN+rVV10_at_400_C": {"doubts": ["Some of these results are doubtful; see the notes after them."], "sort": "exchange of its Cl with the face's O–H", "lengths_at_its_top_Å": {"O–H, parting": 1.4, "H–Cl, forming": 1.44, "Mo–O, forming": 1.89}, "barrier_eV": {"r²SCAN+rVV10": 1.26, "rev-vdW-DF2": 1.03, "optB88-vdW": 1.05, "HSE06-D3(BJ)": 1.28, "spread": "0.25 eV (20%)"}, "top_eV": {"r²SCAN+rVV10": -0.03, "rev-vdW-DF2": 0.16, "optB88-vdW": -0.09, "HSE06-D3(BJ)": -0.01, "spread": "0.25 eV"}, "reaction_energy_with_the_by_product_in_the_gas_eV": {"r²SCAN+rVV10": -0.41, "rev-vdW-DF2": -0.22, "optB88-vdW": -0.4, "HSE06-D3(BJ)": -0.64, "spread": "0.42 eV (102%)"}, "vibrations": "calculated and from the clean face and estimated", "log10_prefactor_per_second_at_400_C": 13.2, "notes_on_the_results": {"doubts": ["Its own way in had a hump, which isn't counted, since in the learned potential another pose gets to the face more easily. No path between the two was searched.", "In DFT its products didn't keep the equation's bonds while they lay together on the surface, so only their energy apart is given.", "Other bonds changed too, or an inhibitor was pushed up, and the energies include that."]}}, "log10_rate_of_the_fastest_reaction_per_site_per_second": {"r²SCAN+rVV10": [-0.7, -0.8, -0.9], "rev-vdW-DF2": [-2.5, -2.2, -2.0], "optB88-vdW": [-0.1, -0.3, -0.5], "HSE06-D3(BJ)": [-0.9, -1.0, -1.0], "spread": [2.4, 1.5]}, "notes_on_the_results": {"doubts": ["Other bonds changed too, or an inhibitor was pushed up, and the energies include that.", "D3's coefficients for Mo switch near these structures, by a step of about 0.14 eV for each such atom, so HSE06-D3(BJ)'s values are less sure."]}}}, "comparison": {"about": "These are calculated steps on ideal slabs, and no forecast of whether or where a film grows, even where the methods agree. A rule that we built on such steps called 22 of 50 published cases of selective deposition rightly (44%), where always saying “no selectivity” gets 25. What follows comes from the same states as the rates above. The precursor's uptake is how often an empty site gains it for at least a second. Where the bound molecule stays that long, every collision is assumed to count, less any that a calculated saddle before that state turns back. Otherwise it's the collisions times the chance of its likeliest reaction that leaves its central atom there. It has a range where a product can fall back or carry that atom off, or where the whole molecule, if it ignored its neighbours, would fill most sites but leaves within a second, as the further step that uses that state up takes a second or no time. Where r²SCAN+rVV10 has a by-product leave within that second, its calculated exit is the further step, and gives no range. By our own criterion the inhibitor stays where a lone molecule takes the layer's form within 100 s at 100 Pa, and then can't return to the gas within a second. A form that loses an H to a metal, or an acidic one to a bare metallic nitride's N or a metal's adsorbed O (whose hop to the metal is assumed), stays instead unless it's over 0.2 eV uphill in free energy, with that H adsorbed or gone as H₂ at 0.1 Pa, and always where we lack the H's energy. The layer is then taken to be complete, unless heat removes one of its molecules, or takes one over the top of a scission on a metal (other than a β hydrogen's), within a second, which may only thin it, and the precursor then has no rate. Nor has it where a form that wouldn't last crosses such a top, or loses one of two fragments other than H, sooner than it returns to the gas. Otherwise, where no form stays the surface is taken to be clean, though a few molecules may still break there, and where only another form does, whose layer wasn't calculated, the precursor has no rate. A layer is full by our own cut-off on what a further molecule gains, and a missing molecule's site is as it was before the inhibitor came. Further bonds, cross-links and reactions of a molecule's leftover ligands are left out, and only a few sorts of loss were searched. A form that has given off a by-product is assumed not to return, though on a hydroxylated oxide it might, by taking a neighbouring OH's proton.", "the_inhibitor's_fate": {"Pt(111)": {"r²SCAN+rVV10": ["is thinned by heat", "has no known fate (its layer's energies and a lone molecule's disagree)", "stays in another form"], "rev-vdW-DF2": ["is thinned by heat", "stays in another form", "stays in another form"], "optB88-vdW": ["has no known fate (its layer's energies and a lone molecule's disagree)", "stays in another form", "doesn't stay"]}, "HfO₂": {"r²SCAN+rVV10": ["thins or decomposes", "thins or decomposes", "thins or decomposes"], "rev-vdW-DF2": ["thins or decomposes", "thins or decomposes", "thins or decomposes"], "optB88-vdW": ["thins or decomposes", "thins or decomposes", "thins or decomposes"], "HSE06-D3(BJ)": ["thins or decomposes", "thins or decomposes", "thins or decomposes"], "ωB97M-V": ["thins or decomposes", "thins or decomposes", "thins or decomposes"]}}, "log10_of_the_precursor's_uptake_on_Pt(111)_over_that_on_HfO₂": {"without the inhibitor": {"r²SCAN+rVV10": [-0.2, "-3.6 to 0.0", "-6.0 to 0.0"], "rev-vdW-DF2": ["-5.3 to 0.0", "-7.9 to 0.0", "-9.4 to 0.1"], "optB88-vdW": ["-5.6 to 0.0", "-8.1 to 0.0", "-9.7 to 0.0"], "spread": [5.4, 4.5, 3.7]}}, "at_400_C": {"the inhibitor": "By r²SCAN+rVV10, on Pt(111) the inhibitor has no known fate (its layer's energies and a lone molecule's disagree), and on HfO₂ it thins or decomposes. On HfO₂ heat removes a better-held molecule of the layer in very roughly 10^-8 s (C₆H₆N* + H* → aniline, +1.1 eV). What that leaves can differ from the calculated gap. By rev-vdW-DF2 and optB88-vdW, on Pt(111) it stays in another form.", "without the inhibitor": "By r²SCAN+rVV10, on Pt(111) the precursor is taken up by reacting (MoO₂Cl₂ → MoO₂Cl* + Cl*), at about 10^1 s⁻¹, or at about 10^4 s⁻¹ if that product, which can fall back, is used up at once. On Pt(111) part of that reaction's way has no calculated top, so the rate may be too high. On Pt(111) that reaction may have an easier way than the one that is given, so the rate may be too low. On HfO₂ the precursor is taken up by reacting (O–H* + MoO₂Cl₂ → O–MoO₂Cl* + HCl), at very roughly 10^4 s⁻¹. On HfO₂ the top is approximate, so the rate is rough. Its calculated uptake is left undecided between the two by all 3 methods. It's over 1 s⁻¹ on both by r²SCAN+rVV10."}}}